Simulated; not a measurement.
{"formula": "MgCo2Ga3", "space_group": "Cmcm", "property": "magnetic ordering temperature, exchange couplings and magnons", "method": {"name": "r²SCAN linear response, with a classical Monte Carlo", "program": "The DFT code and UppASD 6.0.2"}, "notes": ["The spins are turned slightly, with all the electrons free to relax, and the energy is mapped on E = −Σ J e·e over pairs of unit vectors, so a positive J favours parallel spins.", "The Curie–Weiss temperature is much rougher than an ordering temperature, and can have the wrong sign where couplings compete.", "A coupling's neighbours are the number of such pairs that an atom of its first site has, on average.", "The remaining notes are on the crystal's structure and ground state.", "r²SCAN puts the magnetic metals Cr, Fe and Co too low in energy beside many of their compounds, so one that has been made can seem unstable, most of all where that element is among its competing phases.", "r²SCAN can give a metal moments that are too large, or that the real one lacks, and can choose the wrong order."], "caution": "Some of these results are doubtful; see the notes after them.", "values": {"neel_temperature_K": 528, "mean_field_temperature_K": 727, "curie_weiss_temperature_K": -534, "model_keeps_the_order": true, "magnon_bandwidth_meV": 654, "mean_spins_with_what_they_induce_μB": {"Co": 0.7}, "chief_couplings": [{"pair": "Co–Co", "distance_Å": 2.65, "neighbours": 2, "spins": "opposed", "J_meV": -33.5}, {"pair": "Co–Co", "distance_Å": 4.03, "neighbours": 3, "spins": "opposed", "J_meV": -24.6}, {"pair": "Co–Co", "distance_Å": 4.61, "neighbours": 1, "spins": "opposed", "J_meV": -6.8}, {"pair": "Co–Co", "distance_Å": 4.82, "neighbours": 2, "spins": "parallel", "J_meV": 5.3}, {"pair": "Co–Co", "distance_Å": 4.82, "neighbours": 4, "spins": "parallel", "J_meV": 3.6}, {"pair": "Co–Co", "distance_Å": 5.29, "neighbours": 2, "spins": "parallel", "J_meV": -7.3}, {"pair": "Co–Co", "distance_Å": 5.31, "neighbours": 2, "spins": "parallel", "J_meV": 4.7}, {"pair": "Co–Co", "distance_Å": 6.65, "neighbours": 4, "spins": "opposed", "J_meV": -3.0}, {"pair": "Co–Co", "distance_Å": 6.65, "neighbours": 2, "spins": "opposed", "J_meV": -1.5}]}, "structure": {"cell": {"a": 8.635, "b": 8.044, "c": 5.291}, "sites": [["Mg", "4c", 0, 0.0549, 0.25], ["Co", "8e", 0.2668, 0, 0], ["Ga", "4c", 0, 0.4907, 0.25], ["Ga", "8g", 0.2218, 0.7561, 0.25]], "relaxed_in": "r²SCAN", "starting_structure": "a guess, made by putting other elements into another crystal's structure, and relaxing or resizing it with learned potentials"}, "ground_state": {"method": "r²SCAN", "program": "dft", "energy_above_hull_meV_per_atom": 42, "magnetic_order": "antiferromagnetic"}, "notes_on_the_results": {"notes": ["The state that began with all its spins parallel has lost its moments, and lies 24 meV per spin above this order in r²SCAN, which is far less than parallel spins do in the model. So its spins don't follow the model, and none of these values can be relied on.", "In this calculation it is a metal.", "All of one atom's couplings add up to: Co +188 meV. In such a sum each counts as positive where it favours this order. The model fades them out between 12 and 24 Å, and each sum is of the faded ones, though the chief couplings are given whole. In the model, parallel spins lie 163 meV per spin above this order, with the structure held.", "In the model this order is stable against every small turn, so no spiral, canting or other order lies lower. But the DFT code, with all the couplings that its k-mesh gives and none faded out, warned that the order is unstable. So it is doubtful that the order holds, though the model keeps it.", "Moments this small change their size as they turn, which the model leaves out, so the temperatures may be wrong by a factor of two or more.", "The magnons are from linear spin-wave theory without anisotropy, and long waves travel at 170 km/s in the fastest direction. The long waves' speed in the slowest direction couldn't be settled. But the long waves depend too much on distant couplings for that to be given as a value. The higher magnons would be broadened by the electrons' spin flips. The model holds these small moments at a fixed size, so its magnons may be far off.", "The response is on a k-mesh of 500 points, with a smearing of 0.1 eV.", "A metal's distant couplings converge slowly. In our test on 142 metals of up to 16 atoms, by the force theorem, a k-mesh 1.5 times as fine, with the couplings faded out by 36 Å, changed the mean-field temperature by a median 1%. It changed those stiffnesses and magnon speeds that we would give as values by a median 3%, and one in ten by over 14%, and it reversed the order's stability against small turns in 9 of the metals."]}, "run_times": {"this_property": ["r²SCAN single point (12 atoms, 96 k-points, spin-polarised, light settings): 15 s on 4 vCPUs (AMD EPYC).", "r²SCAN single point with exchange couplings (12 atoms, 500 k-points, spin-polarised): 16 min on 16 vCPUs (Intel Xeon).", "UppASD, classical Heisenberg Monte Carlo temperature scan with the model's ground state and spin waves (4 spins and 2,480 couplings per cell, supercells of some thousands of spins): 4.7 min on 4 vCPUs (AMD EPYC).", "Together these used 4.5 vCPU-hours."]}}